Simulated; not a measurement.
{"formula": "CuMoO4", "space_group": "P-1", "property": "relaxed structure and formation energy", "method": {"name": "r²SCAN", "program": "dft", "known_error": "On oxides and halides in our tests, it missed measured formation enthalpies by 0.07 eV per atom and volumes by 1% on average. Its competing phases and elements may have used any of our builds. Put on one zero, their energies agreed within 0.13 meV per atom in nine of ten, but about one magnetic run in fifty ended in another state."}, "notes": ["A learned potential took the relaxation's first steps, and DFT finished it. No distortion of lower symmetry was looked for, except any that an order of spins or orbitals brings, so the crystal may be unstable against one.", "The hull is built from a list of measured and predicted phases of these elements, in the same method. Most of those were relaxed by a learned potential and then loosely by DFT, which in a few left the potential's cell as it was.", "In our tests the cohesive energies of 22 transition metals missed by 0.4 eV per atom on average, and a compound carries its elements' errors in proportion.", "A label such as O1 counts that element's sites, in the structure's order.", "The formation energy is relative to fcc Cu, bcc Mo and O₂ molecules.", "Its gap is called direct or indirect in the zone of the magnetic cell, which is twice as large as the crystal's primitive cell and folds its bands.", "r²SCAN can choose the wrong magnetic order, or give one to a crystal that really has none."], "caution": "Some of these results are doubtful; see the notes after them.", "values": {"formation_energy_eV_per_atom": -1.65, "energy_above_hull_meV_per_atom": 0, "cohesive_energy_eV_per_atom": 5.13, "band_gap_eV": 1.14, "gap_is_direct": false, "least_direct_gap_eV": 1.24, "density_g_per_cm3": 5.56, "volume_Å3_per_atom": 11.12, "magnetic_order": "antiferromagnetic", "kind_of_order_is_decided_in_this_method": true, "net_moment_μB_per_formula_unit": 0.0, "dimensions_of_bonding": 3, "is_polar": false, "nearest_neighbours_Å": {"Mo–O": 1.76, "Cu–O": 1.93}, "neighbours": {"Cu": "6 O (4 at 1.93 to 1.97 and 2 at 2.45 Å) [CuO₆ octahedron, uneven bonds, angles 81 to 100°]", "Mo": "6 O (5 at 1.76 to 2.05 and 1 at 2.32 Å) [MoO₆ octahedron, uneven bonds, angles 73 to 104°]", "O1": "1 Mo at 1.86 Å and 2 Cu at 1.96 and 1.97 Å", "O2": "1 Mo at 1.76 Å and 2 Cu at 1.93 and 2.45 Å", "O3": "2 Mo at 1.77 and 2.32 Å and 1 Cu at 2.45 Å", "O4": "1 Cu at 1.93 Å and 2 Mo at 1.99 and 2.05 Å"}, "shortest_distances_of_other_pairs_Å": {"Cu–Cu": 2.95, "Mo–Mo": 3.23, "Cu–Mo": 3.45}, "lowest_mixture_of_other_formulas": [{"formula": "Cu3Mo2O9", "space_group": "P-1", "share_of_atoms": 0.778, "formation_energy_eV_per_atom": -1.522, "structure_is_from": "the Materials Project"}, {"formula": "MoO3", "space_group": "P2_1/c", "share_of_atoms": 0.222, "formation_energy_eV_per_atom": -2.069, "structure_is_from": "the Materials Project"}], "energy_above_that_mixture_meV_per_atom": -7}, "measured": ["Measured at an unlisted temperature: a = 4.737 Å, b = 4.872 Å, c = 5.864 Å, α = 88.97°, β = 80.98° and γ = 87.45° (Zhurnal Neorganicheskoi Khimii 36, 1642, 1991; COD 1535336). The relaxed volume is 0.1% smaller. In the measured cell, the relaxed fractional coordinates put every atom within 0.03 Å of its measured place.", "Measured: formation enthalpy -225 kcal/mol, or -1.63 eV/atom (298 K).", "Measured: formation enthalpy -226.6 kcal/mol.", "Measured: formation enthalpy -225 kcal/mol (298 K).", "Measured: volume 11.13 Å³/atom (diffraction)."], "structure": {"cell": {"a": 4.742, "b": 4.86, "c": 5.876, "alpha": 88.49, "beta": 80.65, "gamma": 87}, "sites": [["Cu", "2i", 0.0114, 0.2464, 0.3472], ["Mo", "2i", 0.4635, 0.2567, 0.825], ["O", "2i", 0.2349, 0.9022, 0.3796], ["O", "2i", 0.2472, 0.4317, 0.6467], ["O", "2i", 0.2802, 0.9541, 0.9085], ["O", "2i", 0.2885, 0.4257, 0.1227]], "relaxed_in": "r²SCAN", "before_relaxation": {"source": "a calculated one from the Open Quantum Materials Database", "space_group": "P2/c", "cell": {"a": 4.602, "b": 5.773, "c": 4.844, "beta": 91.52}, "sites": [["Cu", "2e", 0, 0.1681, 0.25], ["Mo", "2f", 0.5, 0.6828, 0.25], ["O", "4g", 0.2379, 0.1281, 0.5782], ["O", "4g", 0.2791, 0.3934, 0.0615]]}}, "notes_on_the_results": {"notes": ["The crystal's relaxation began in space group P2/c with 12 atoms in the primitive cell, and didn't keep that symmetry.", "Through its 6 O, Cu shares edges with 2 Cu, and corners with 8 Mo. Through its 6 O, Mo shares edges with 2 Mo, and corners with 8 Cu.", "The MoO₃ in the mixture lies 28 meV per atom below a measured form, which is in space group Pnma (COD 9014987).", "Another structure of this formula, one from the Materials Project in space group P2_1/c, lies 5 meV per atom above the crystal, which counts as a tie, and its volume is about 17% larger.", "The relaxed crystal is itself among the listed phases, one from the Materials Project, and the Materials Project or the COD lists a sample in its space group.", "Against the structure on which the magnetic orders were first compared, the lowest one's relaxation strains the crystal by up to 9.5% and shifts atoms by up to 0.18 Å.", "Without a U, the gap in r²SCAN of a compound with moments on an open d shell can be several times too narrow."]}, "run_times": {"relaxation_and_ground_state": ["The learned potential PET-MAD, first guess at the structure, which DFT may not use (12 atoms): 13 s on 4 vCPUs (AMD EPYC).", "r²SCAN single point, 8 runs (12 atoms): from 10 s (144 k-points, light settings) to 22 s (144 k-points, spin-polarised, light settings) on 4 vCPUs (AMD EPYC), summing to 2.1 min.", "r²SCAN single point, 18 runs (spin-polarised): from 9 s (24 atoms, 80 k-points, light settings) to 47 s (24 atoms, 150 k-points) on 16 vCPUs, summing to 4.6 min.", "r²SCAN relaxation, 4 runs (spin-polarised): from 34 s (24 atoms, 40 k-points, 6 steps) to 75 s (24 atoms, 150 k-points, 11 steps) on 16 vCPUs, summing to 3.4 min.", "r²SCAN single point with band energies, 3 runs (24 atoms, 150 k-points, spin-polarised): from 23 s (bands at 45 k-points) to 52 s (bands at 156 k-points) on 16 vCPUs (AMD EPYC), summing to 1.8 min.", "Together these used 2.8 vCPU-hours."]}}